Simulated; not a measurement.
{"about": "The threshold displacement energy is the least kinetic energy that one atom of a crystal has to be given for a defect to be left behind. It decides which ions and electrons damage the crystal in plasma etching, ion implantation and electron microscopy, and it depends strongly on the direction of the kick.", "case": "Sb, bonded to 4 Ga, in GaSb (zinc blende structure), kicked in one direction (about 3° off [−1 −1 −1], 3° from pointing at a bonded neighbour)", "series": ["Displacing Sb, bonded to 4 Ga, in GaSb (zinc blende structure), as the kick's direction (indexed in cubic axes) changes", "Displacing an atom X, bonded to 4 A, in crystals AX of the zinc blende structure, with the kick's direction fixed (about 3° off [−1 −1 −1], 3° from pointing at a bonded neighbour), as the crystal changes"], "method": "Born–Oppenheimer molecular dynamics in r²SCAN, in VASP (plane waves to 300 eV, the PAW files Ga, Sb, one mean-value k-point, no spin, and Gaussian smearing of 0.1 eV), in a cell of 144 atoms at the lattice constants of r²SCAN. One atom of the relaxed crystal is given the kick, and our own velocity Verlet integrator moves the atoms on VASP's forces. Friction on the half of the atoms that lie farthest from the kick stands in for the rest of the crystal. A trajectory ends once every atom is back on a site of its own element, though not necessarily its first one, or once the damage has stopped changing. What is left is then relaxed, and counts as damage if an atom is still out of place and the cell lies over 0.5 eV above the perfect one. The kick is raised in strides of 20%, or more while no atom gets far, and the first stride that leaves damage is halved. Where an atom first went over 1.8 bonds and came back, at under two thirds of the threshold, the kicks 9.5% on either side are tried too.", "limits": "The nuclei are classical and start at rest, with no thermal or zero-point motion, which would blur the threshold. The electrons stay in their lowest state without spin, so excited states and doping play no part. The cell as a whole is neutral, though a vacancy and an interstitial in it can take opposite charges. Damage counts as lasting if it's still there at the end, however small the barrier to its healing, so much of it may not survive at room temperature. A stronger kick doesn't always leave more damage, and a narrow window of damage can be missed between the kicks that were tried, or below them.", "tests_of_the_method": "The cell's size, the friction and the rules for ending a trajectory were tested without DFT, on 180 thresholds in eight classical models of Si, diamond, SiC, GaN, CdTe, quartz and MgO, against longer runs in cells of about 4,000 atoms with no friction, and with the damage relaxed in both. Of the thresholds for any damage, 60% were the same and 86% within 20%, but 8% differed by over a factor of 1.5, and those for a vacancy and an interstitial did about as well. In the same models a search in steps of 9.5% found a lower window of damage in a tenth of the cases, a median 30% lower. The PAW files' errors at short range are from two free atoms' energy in r²SCAN, in VASP at 400 eV, less that with all electrons, in PySCF. Of 24 relaxed vacancy–interstitial pairs that were drawn at random (in Al2O3, AlN, GaAs, Ge, MgO, Si3N4, SiC, SiGe, SiO2), and run for 0.5 ps at about 250 K, 24 lasted. ", "lab_check": "In tetrahedral semiconductors this method passed its check against measurements. It sets r²SCAN's least threshold for a vacancy and an interstitial, over 10 to 16 directions, against one study's least threshold for each atom, as measured by irradiation with electrons: Si in Si, 10.4 against 12.9 eV (−19%, Loferski and Rappaport, Phys. Rev. 111, 432 (1958)); Ge in Ge, 9.52 against 14.5 eV (−34%, Loferski and Rappaport, Phys. Rev. 111, 432 (1958)); C in diamond, 31.1 against 35 eV (−11%, Phys. Rev. B 14, 3690 (1976)); C in SiC (3C), 18 against 21 eV (−14%, Limoge, C. R. Physique 9, 370 (2008)); As in GaAs, 10.4 against 10 eV (+4%, Barry et al., IEEE Trans. Nucl. Sci. 37, 1726 (1990)); P in InP, 10.4 against 8 eV (+30%, Massarani and Bourgoin, Phys. Rev. B 34, 2470 (1986)); Ga in GaN, 23.7 against 19 eV (+25%, IEEE Trans. Nucl. Sci. (2002)). The median error is 19%, against a pass mark of 25%. Of the 13 pairs whose measured values differ by a factor of 1.5 or more, 11 are in the right order, against a mark of 80%, and the error in their log ratios is 32% of those ratios' size, against a mark of 50%. Our rule for an empty site was changed after InP's first results had been seen. That is 7 of the 14 atoms that were planned, and the rest were left out for their cost and their little use in chips. Indium in InP wasn't among them, as its two measurements disagree (3 to 4 eV, and 6.7), but our 10.4 eV is at least 55% over both, and with 6.7 the pairs' order would just miss its mark. Our damage may be among any element and has to last only a picosecond or less, whereas a measurement is put down to one element, and sees only defects that last far longer.", "crystal_in_r²SCAN": {"name": "GaSb (zinc blende structure)", "axes_in_which_directions_are_indexed_Å": {"a": [6.133, 0.0, 0.0], "b": [0.0, 6.133, 0.0], "c": [0.0, 0.0, 6.133]}, "volume_per_atom_Å³": 28.84, "masses_Da": {"Ga": 69.72, "Sb": 121.76}, "shortest_distance_between_the_supercell's_images_Å": 17.9, "the_struck_atom's_bonds_Å": {"Ga": [2.66, 2.66, 2.66, 2.66]}, "the_struck_atom's_Bader_charge": -0.31, "mean_Bader_charges": {"Ga": 0.31, "Sb": -0.31}}, "direction": {"name": "about 3° off [−1 −1 −1], 3° from pointing at a bonded neighbour", "unit_vector": [-0.535, -0.607, -0.587], "atoms_near_its_line": [{"element": "Ga", "ahead_Å": 2.65, "aside_Å": 0.14}, {"element": "Sb", "ahead_Å": 3.44, "aside_Å": 2.64}, {"element": "Sb", "ahead_Å": 3.5, "aside_Å": 2.56}, {"element": "Sb", "ahead_Å": 3.66, "aside_Å": 2.32}]}, "threshold_displacement_energy_in_r²SCAN": {"for_any_lasting_damage": {"eV": 7.93, "between_eV": [7.57, 8.29]}, "for_a_vacancy_and_an_interstitial": {"eV": 7.93, "between_eV": [7.57, 8.29]}, "about": "Each is the middle of the two kicks that it lies between. The second needs an empty site: one that is left over when as many sites as possible are each given an atom of their own, within 0.8 of their shortest bond, or 0.65 for an atom of another element that has a nearer site. The second is usually sought up to three times the first, or 153 eV. The first also counts switched bonds and swapped atoms, if they cost over 0.5 eV. Either counts damage among any of the crystal's elements, and not only the struck one."}, "kicks_tried_in_r²SCAN": [{"kick_eV": 6.91, "outcome": "no damage: the crystal healed", "farthest_move_of_the_struck_atom_Å": 1.64, "most_kinetic_energy_of_another_atom_eV": 4.3, "fs": 879, "steps": 142, "drift_in_energy_as_percent_of_the_kick": 0.3}, {"kick_eV": 7.57, "outcome": "no damage: the crystal healed", "farthest_move_of_the_struck_atom_Å": 0.98, "most_kinetic_energy_of_another_atom_eV": 4.8, "fs": 698, "steps": 120, "drift_in_energy_as_percent_of_the_kick": -0.4}, {"kick_eV": 8.29, "outcome": "damage (empty sites: 1 Ga; atoms between sites or sharing one: 1 Ga)", "farthest_move_of_the_struck_atom_Å": 1.01, "most_kinetic_energy_of_another_atom_eV": 5.3, "stored_energy_eV": 4.07, "fs": 645, "steps": 107, "drift_in_energy_as_percent_of_the_kick": 0.2}], "course_of_the_weakest_damaging_kick_in_r²SCAN": {"kick_eV": 8.29, "columns": ["fs", "the struck atom's distance from its site, Å", "its kinetic energy, eV", "the cell's potential energy, eV"], "rows": [[8.04, 0.29, 7.79, 0.49], [11.25, 0.4, 7.23, 1.02], [18.1, 0.62, 5.28, 2.7], [26.53, 0.82, 2.33, 4.18], [35.44, 0.95, 0.56, 3.43], [50.74, 1.01, 0.03, 2.53], [78.62, 0.94, 0.17, 3.24], [116.84, 0.74, 0.12, 5.49], [172.91, 0.66, 0.0, 6.15], [255.41, 0.39, 0.09, 5.96], [382.91, 0.14, 0.09, 5.81], [577.91, 0.2, 0.01, 5.61]], "highest_potential_energy": {"eV": 6.35, "as_percent_of_the_kick": 77, "fs": 187.9, "the_struck_atom's_distance_from_its_site_Å": 0.65}, "most_kinetic_energy_of_another_atom": {"element": "Ga", "eV": 5.32, "fs": 47.8}, "closest_approaches_Å": {"Ga–Ga": 2.69, "Ga–Sb": 2.01, "Sb–Sb": 3.33}, "error_of_the_PAW_files_for_two_free_atoms_that_close_as_percent_of_the_kick": {"Ga–Sb": -1.1}}, "what_it_leaves_in_r²SCAN": {"kick_eV": 8.29, "the_struck_atom_ends": "on its own site, 0.3 Å from its start", "empty_sites": [{"element": "Ga", "from_the_struck_atom's_site_Å": 2.66}], "atoms_out_of_place": 1, "those_atoms": [{"atom": "another Ga (number 120)", "moved_Å": 5.22, "nearest_site": "Sb", "from_that_site_Å": 2.61, "from_the_nearest_empty_site_or_its_periodic_image_Å": 5.22, "neighbours_Å": [["Sb", 2.75], ["Sb", 2.76], ["Sb", 2.76], ["Sb", 2.79]]}], "atoms_that_took_a_like_atom's_site": 0, "stored_energy_eV": 4.07, "stored_as_percent_of_the_kick": 49}, "energies_by_method": {"about": "Single points in VASP, without spin, on the r²SCAN structures from the kick of 8.29 eV, each less the perfect cell's energy in the same method. They show how far the methods agree on the energies behind the threshold, and aren't thresholds themselves.", "potential_energy_of_its_highest_frame": {"r²SCAN": {"eV": 6.35}, "PBEsol": {"eV": 5.54, "percent_over_r²SCAN": -12.8}, "RPBE": {"eV": 5.72, "percent_over_r²SCAN": -10.0}, "HSE06": {"eV": 6.82, "percent_over_r²SCAN": 7.4}, "with_other_settings": {"r²SCAN on four k-points": {"eV": 6.3, "percent_over_r²SCAN": -0.8}, "r²SCAN at 500 eV, with the PAW files Ga_d_GW, Sb_d_GW": {"eV": 6.32, "percent_over_r²SCAN": -0.5}}, "the_methods_agree_on_its_sign": true}, "energy_stored_in_the_relaxed_damage": {"r²SCAN": {"eV": 4.07}, "PBEsol": {"eV": 3.18, "percent_over_r²SCAN": -21.9}, "RPBE": {"eV": 3.14, "percent_over_r²SCAN": -22.7}, "HSE06": {"eV": 4.65, "percent_over_r²SCAN": 14.4}, "with_other_settings": {"r²SCAN on four k-points": {"eV": 4.0, "percent_over_r²SCAN": -1.7}, "r²SCAN at 500 eV, with the PAW files Ga_d_GW, Sb_d_GW": {"eV": 4.06, "percent_over_r²SCAN": -0.2}}, "the_methods_agree_on_its_sign": true}, "spin": "In r²SCAN, a start from parallel moments on the atoms around the damage finds no lower state with spin."}, "projectiles_from_r²SCAN's_threshold_for_any_damage": {"about": "The least energy with which each could hand a free atom of this element 7.93 eV, in one head-on collision. These aren't a real ion's thresholds: it loses energy on its way in and pushes on several atoms at once, but in a compound can hand on more by way of another element's atom.", "ions_eV": {"H": 243.0, "He": 64.3, "B": 26.5, "F": 17.0, "Ar": 10.7, "As": 8.41, "Xe": 7.94}, "electron_keV": 332.0}, "repeats": [{"method": "r²SCAN, with the damage watched for three times the usual time", "about": "Its search began at the main one's two deciding kicks, and has the same steps of 9.5%, so a smaller change may not show. Even two runs of one kick with the same settings can end differently, as tiny differences grow, so a change needn't come from what was altered.", "threshold_for_any_lasting_damage_eV": 7.93, "percent_over_the_main_one": 0, "kicks_that_left_no_damage_eV": [7.57], "kicks_that_left_damage_eV": [8.29]}], "structures": {"about": "Lengths are in Å, positions are Cartesian, and atoms are counted from 0.", "primitive_cell": {"symbols": ["Ga", "Sb"], "cell": [[0.0, 3.0667, 3.0667], [3.0667, 0.0, 3.0667], [3.0667, 3.0667, 0.0]], "positions": [[3.0667, 0.0, 3.0667], [1.5333, 1.5333, 1.5333]]}, "struck_atom_of_the_primitive_cell": 1, "supercell_in_primitive_vectors": [[-5, 2, 2], [-2, 5, -1], [2, 1, -5]], "struck_atom_of_the_supercell": {"number": 1, "starts_at": [16.867, -10.733, -1.533]}, "supercell_after_the_kick_of_8.29_eV": {"symbols": ["Ga", "Sb", "Ga", "Sb", "Ga", "Sb", "Ga", "Sb", "Ga", "Sb", "Ga", "Sb", "Ga", "Sb", "Ga", "Sb", "Ga", "Sb", "Ga", "Sb", "Ga", "Sb", "Ga", "Sb", "Ga", "Sb", "Ga", "Sb", "Ga", "Sb", "Ga", "Sb", "Ga", "Sb", "Ga", "Sb", "Ga", "Sb", "Ga", "Sb", "Ga", "Sb", "Ga", "Sb", "Ga", "Sb", "Ga", "Sb", "Ga", "Sb", "Ga", "Sb", "Ga", "Sb", "Ga", "Sb", "Ga", "Sb", "Ga", "Sb", "Ga", "Sb", "Ga", "Sb", "Ga", "Sb", "Ga", "Sb", "Ga", "Sb", "Ga", "Sb", "Ga", "Sb", "Ga", "Sb", "Ga", "Sb", "Ga", "Sb", "Ga", "Sb", "Ga", "Sb", "Ga", "Sb", "Ga", "Sb", "Ga", "Sb", "Ga", "Sb", "Ga", "Sb", "Ga", "Sb", "Ga", "Sb", "Ga", "Sb", "Ga", "Sb", "Ga", "Sb", "Ga", "Sb", "Ga", "Sb", "Ga", "Sb", "Ga", "Sb", "Ga", "Sb", "Ga", "Sb", "Ga", "Sb", "Ga", "Sb", "Ga", "Sb", "Ga", "Sb", "Ga", "Sb", "Ga", "Sb", "Ga", "Sb", "Ga", "Sb", "Ga", "Sb", "Ga", "Sb", "Ga", "Sb", "Ga", "Sb", "Ga", "Sb", "Ga", "Sb"], "cell": [[12.2667, -9.2, -9.2], [12.2667, -9.2, 9.2], [-12.2667, -9.2, 9.2]], "positions": [[18.32, -12.24, -0.07], [16.7, -10.89, -1.7], [18.39, -15.32, 3.06], [16.85, -13.81, 1.51], [18.39, -18.38, 6.13], [16.86, -16.85, 4.59], [21.49, -15.34, 6.13], [19.95, -13.81, 4.59], [18.39, -21.47, 9.21], [16.88, -19.93, 7.66], [12.37, -9.26, -3.14], [10.77, -7.69, -4.58], [12.37, -12.33, -0.07], [10.81, -10.7, -1.51], [15.4, -9.25, -0.06], [13.81, -7.69, -1.53], [12.26, -15.33, 3.06], [10.77, -13.78, 1.51], [15.33, -12.26, 3.05], [13.81, -10.72, 1.5], [12.26, -18.41, 6.12], [10.72, -16.87, 4.6], [15.33, -15.31, 6.12], [13.8, -13.79, 4.59], [18.43, -12.26, 6.12], [16.87, -10.74, 4.6], [12.26, -21.48, 9.19], [10.74, -19.95, 7.65], [15.34, -18.4, 9.2], [13.81, -16.88, 7.64], [18.42, -15.33, 9.2], [16.9, -13.8, 7.65], [12.26, -24.54, 12.27], [10.73, -23.0, 10.73], [9.22, -9.19, 0.0], [7.68, -7.67, -1.54], [6.12, -15.34, 3.08], [4.6, -13.8, 1.54], [9.22, -12.27, 3.05], [7.68, -10.74, 1.52], [12.28, -9.2, 3.05], [10.73, -7.65, 1.54], [6.06, -18.47, 6.17], [4.59, -16.89, 4.6], [9.19, -15.34, 6.13], [7.68, -13.81, 4.59], [12.27, -12.25, 6.12], [10.74, -10.72, 4.59], [15.34, -9.18, 6.12], [13.8, -7.66, 4.59], [9.14, -18.46, 9.14], [7.63, -16.88, 7.65], [12.3, -15.31, 9.14], [10.73, -13.79, 7.65], [15.45, -12.15, 9.14], [13.8, -10.71, 7.65], [9.19, -21.47, 12.25], [7.63, -19.95, 10.72], [12.3, -18.46, 12.29], [10.7, -16.88, 10.71], [3.07, -12.27, 3.08], [1.55, -10.75, 1.52], [6.16, -9.2, 3.06], [4.62, -7.67, 1.53], [9.19, -6.12, 3.08], [7.65, -4.59, 1.56], [3.07, -15.35, 6.14], [1.54, -13.81, 4.61], [6.17, -12.28, 6.14], [4.64, -10.75, 4.6], [9.19, -9.18, 6.13], [7.65, -7.65, 4.61], [6.13, -15.33, 9.2], [4.61, -13.8, 7.66], [9.22, -12.26, 9.22], [7.69, -10.73, 7.67], [12.27, -9.19, 9.2], [10.73, -7.66, 7.67], [6.12, -18.4, 12.25], [4.59, -16.87, 10.72], [9.15, -15.29, 12.3], [7.65, -13.78, 10.73], [12.37, -12.14, 12.34], [10.76, -10.72, 10.76], [9.21, -18.39, 15.34], [7.65, -16.87, 13.81], [3.22, -6.07, 3.13], [1.63, -4.52, 1.47], [6.07, -3.13, 3.14], [4.63, -1.49, 1.59], [0.0, -12.28, 6.14], [-1.54, -10.75, 4.61], [3.19, -9.27, 6.24], [1.63, -7.73, 4.68], [6.06, -6.07, 6.07], [4.42, -4.4, 4.81], [0.01, -15.35, 9.19], [-1.53, -13.8, 7.68], [3.07, -12.28, 9.22], [1.53, -10.75, 7.69], [6.15, -9.2, 9.21], [4.63, -7.63, 7.72], [9.18, -6.13, 9.19], [7.63, -4.6, 7.66], [3.07, -15.34, 12.26], [1.52, -13.81, 10.74], [6.12, -12.26, 12.27], [4.59, -10.72, 10.74], [9.22, -9.19, 12.28], [7.67, -7.66, 10.75], [6.12, -15.33, 15.35], [4.6, -13.8, 13.8], [9.16, -12.16, 15.44], [7.66, -10.71, 13.8], [6.14, -18.39, 18.41], [4.59, -16.86, 16.88], [2.99, -0.05, 3.14], [1.53, 1.52, 1.55], [0.09, -6.08, 6.28], [-1.56, -4.52, 4.69], [0.07, -6.09, 3.11], [1.79, -1.71, 4.82], [-3.08, -12.27, 9.22], [-4.59, -10.73, 7.67], [-0.01, -9.2, 9.22], [-1.53, -7.66, 7.68], [2.98, -6.08, 9.15], [1.77, -4.41, 7.49], [0.0, -12.27, 12.27], [-1.54, -10.74, 10.75], [3.06, -9.19, 12.26], [1.52, -7.66, 10.73], [0.0, -15.33, 15.33], [-1.54, -13.8, 13.81], [3.07, -12.27, 15.34], [1.54, -10.74, 13.8], [3.06, -15.34, 18.42], [1.54, -13.8, 16.87], [-3.05, -6.12, 9.22], [-4.61, -4.6, 7.68], [-3.09, -9.2, 12.28], [-4.6, -7.65, 10.74], [-3.09, -12.27, 15.33], [-4.63, -10.74, 13.81]]}}, "run_times": ["r²SCAN relaxation of the crystal's own cell in VASP (2 atoms): 38 s on 16 vCPUs (AMD EPYC).", "r²SCAN relaxation in VASP (144 atoms): 487 s on 32 vCPUs (AMD EPYC).", "a leg of a r²SCAN trajectory in VASP, 11 runs (144 atoms): 895 to 3,669 s each on 32 vCPUs (AMD EPYC, Intel Xeon).", "r²SCAN relaxation after a trajectory, in VASP, 2 runs (144 atoms): 411 to 423 s each on 32 vCPUs (AMD EPYC).", "single points in VASP (r²SCAN, PBEsol, RPBE), 3 runs (144 atoms): 171 to 229 s each on 32 vCPUs (AMD EPYC).", "single point in VASP (r²SCAN), 7 runs (144 atoms): 246 to 3,595 s each on 32 vCPUs (AMD EPYC, Intel Xeon).", "single points in VASP (r²SCAN, HSE06), 3 runs (144 atoms): 1,754 to 2,139 s each on 32 vCPUs (AMD EPYC, Intel Xeon).", "r²SCAN single point in VASP, with Bader's charges by critic2 (144 atoms): 167 s on 32 vCPUs (Intel Xeon)."]}